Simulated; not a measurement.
{"formula": "CeNi2Al3", "space_group": "P6/mmm", "property": "relaxed structure and ground state", "method": {"name": "B3LYP", "program": "dft", "in_general": "The crystal is relaxed with density functional theory in a plane-wave PAW code, using B3LYP, a hybrid functional that was fitted to molecules, with a fifth of exact exchange, with spin. DFT starts from a learned potential's guess (PET-MAD or PET-OMat) where that lies near the starting structure, and from the starting structure too where the guess goes far. A few collinear magnetic orders are tried wherever a moment survives, and the relaxation keeps the starting symmetry unless such an order lowers it. All this is at 0 K, for perfectly ordered crystals, without zero-point energy, spin–orbit coupling, a Hubbard U or long-range dispersion forces. Here r²SCAN relaxes each crystal first and searches its magnetic orders. B3LYP then relaxes it again on a coarser k-mesh, and its energy is corrected to the usual mesh by the change that r²SCAN shows between the two. In HSE06, where we tested it, that leaves an error of about 2 meV per atom in an insulator, and up to 20 in a metal. Where both functionals give a crystal no moments and a gap of over 0.15 eV, and r²SCAN shows that the coarser mesh displaces its structure, that is corrected in the same way.", "caveats": ["Elemental Ni's magnetic order and energy are in doubt, since its d orbitals have several states. In our tests in HSE06, a ferromagnet of lower symmetry lay 0.05 eV per atom below the cubic one that was compared.", "Elemental Ce has several states of the f electrons in B3LYP, and we haven't checked that the lowest is found. So a formation energy is less sure than usual."]}, "notes": ["Ce's 4f electrons are in the valence. Functionals often place such levels poorly, and we haven't tested B3LYP on them.", "B3LYP began from r²SCAN's result, and ran on a coarser k-mesh. Its energy is corrected to the usual mesh by the change that r²SCAN shows between the two, which in a metal leaves it uncertain by 5 to 20 meV per atom.", "Elemental Ni's magnetic order and energy are in doubt, since its d orbitals have several states. In our tests in HSE06, a ferromagnet of lower symmetry lay 0.05 eV per atom below the cubic one that was compared.", "Elemental Ce has several states of the f electrons in B3LYP, and we haven't checked that the lowest is found. So a formation energy is less sure than usual."], "values": {"volume_Å3_per_atom": 17.02, "density_g_per_cm3": 5.5, "formation_energy_eV_per_atom": -0.727, "band_gap_eV": 0.0, "magnetic_order": "ferromagnetic", "net_spin_moment_μB_per_formula_unit": 0.98, "largest_atomic_spin_moment_μB": 0.98}, "structure": {"cell": {"a": 5.407, "c": 4.034}, "sites": [["Ce", "1a", 0, 0, 0], ["Ni", "2c", "1/3", "2/3", 0], ["Al", "3g", 0.5, 0, 0.5]], "relaxed_in": "B3LYP", "starting_structure": "a calculated one from the Materials Project", "before_relaxation": {"space_group": "P6/mmm", "cell": {"a": 5.25, "c": 4.016}, "sites": [["Ce", "1a", 0, 0, 0], ["Ni", "2c", "1/3", "2/3", 0], ["Al", "3g", 0.5, 0, 0.5]]}}, "notes_on_the_results": {"notes": ["Relaxed CeNi₂Al₃: space group P6/mmm, 6 atoms in the primitive cell, 17.02 Å³ per atom, 5.50 g/cm³", "Neighbours: Ce has 6 Ni at 3.12 Å, 12 Al at 3.37 Å and 2 Ce at 4.03 Å. Ni has 6 Al at 2.55 Å, 3 Ce at 3.12 Å and 3 Ni at 3.12 Å. Al has 4 Ni at 2.55 Å, 4 Al at 2.70 Å and 4 Ce at 3.37 Å [icosahedron].", "Formation energy: −0.727 eV per atom, from double hcp Ce (space group P6_3/mmc, ferromagnetic in the lowest state that our search found in B3LYP; B3LYP puts this form 18 meV per atom lower than fcc Ce), ferromagnetic fcc Ni (space group Fm-3m) and fcc Al (space group Fm-3m).", "Magnetism: undecided, since B3LYP can't rank its best parallel and opposed orders. The results here are for the one that is ferromagnetic, with a net moment of 0.98 μB per formula unit (μ₀M = 0.112 T). The moments within atomic spheres, whose radii are about 0.4 of each atom's shortest bond and so grow with it, are Ce 0.98 μB. r²SCAN searched the magnetic orders from five collinear starts, and its best with opposed spins was then relaxed in B3LYP too. In B3LYP that lies 14.9 meV per Ce above parallel spins, give or take 120 on these k-meshes, which is too little to rank them. In r²SCAN itself, the best order with opposed spins lies 15.3 meV per Ce below parallel spins.", "The d or f electrons can settle in several states. Started with a U on them, they end 85 meV per atom lower than from the usual start, before B3LYP moves any atom, and that state is given. The U itself isn't in the result.", "r²SCAN had relaxed the crystal to 16.11 Å³ per atom.", "Band gap (B3LYP): none, so it is a metal."]}, "run_times": {"this_calculation": ["r²SCAN single point, 14 runs: from 4 s (6 atoms, 441 k-points, light settings) to 3.3 min (6 atoms, 864 k-points, spin-polarised) on 4 vCPUs (AMD EPYC), summing to 13 min.", "r²SCAN single point, 3 runs (12 atoms, spin-polarised): from 38 s (240 k-points, light settings) to 6.2 min (432 k-points) on 16 vCPUs, summing to 9.0 min.", "r²SCAN relaxation (6 atoms, 441 k-points, spin-polarised, 3 steps): 35 s on 4 vCPUs (AMD EPYC).", "r²SCAN relaxation, 2 runs (spin-polarised, 4 steps): 45 s (6 atoms, 1,200 k-points) and 78 s (12 atoms, 600 k-points) on 16 vCPUs.", "B3LYP single point, 4 runs (spin-polarised): from 1.9 min (6 atoms, 6×6×6 k-mesh) to 13 min (12 atoms, 108 k-points) on 16 vCPUs, summing to 25 min.", "PBEsol+U single point, 5 runs (spin-polarised): from 4 s (6 atoms, 36 k-points) to 34 s (12 atoms, 18 k-points) on 4 vCPUs (AMD EPYC), summing to 57 s.", "PBEsol+U search for the lowest filling of the orbitals, 2 runs (spin-polarised, light settings): 4 s (6 atoms, 36 k-points) and 25 s (12 atoms, 18 k-points) on 4 vCPUs (AMD EPYC).", "B3LYP relaxation, 2 runs (spin-polarised, 5 steps): 18 min (6 atoms, 6×6×6 k-mesh) and 21 min (12 atoms, 108 k-points) on 16 vCPUs (AMD EPYC).", "Together these used 21 vCPU-hours."]}}